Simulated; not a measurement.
{"title": "Cl₂ breaking its Cl–Cl bond, on bare α-MoO₃(010)", "sort": "an etchant's dissociation", "process": "chemical etching, by neutral molecules or atoms in a vacuum, with no ions, light or solvent", "equation": "the surface + Cl₂(g) → Cl (on 1 O) + Cl (on 2 Mo)", "notation": "A star marks an atom that is bound to the rest of the solid, a dot a dangling bond, and (g) one molecule or atom in the gas.", "surface": "bare α-MoO₃(010).", "molecules": ["Cl₂, chlorine"], "series": [{"series": "A molecule breaks one of its bonds on a bare surface (the surface: bare α-MoO₃(010))", "what_changes": "the etchant", "here": "Cl₂"}, {"series": "A molecule breaks one of its bonds on a bare surface (the etchant: Cl₂)", "what_changes": "the surface and its site", "here": "bare α-MoO₃(010)"}], "method": {"slab": "The slab was cut from the bulk crystal, with one double layer of octahedra, of which the lower Mo and two in three of their O are held. For this record DFT relaxed all but the 27 held atoms of the slab's 72 (Mo₁₈O₅₄), in a periodic cell of 11.04 by 11.71 Å at 90° (1.29 nm²) that is 22.5 Å high.", "dft": "Plane-wave PAW DFT, with a cutoff of 540 eV (around which the plane waves fade out), a 2×2 mesh of k-points shifted from Γ by 0.5 and 0.5 of a step, Gaussian smearing of 0.01 eV and a dipole correction. Each gas is one molecule in a box, at the same cutoff. Structures were converged on r²SCAN+rVV10's own forces, to 0.03 eV/Å unless a doubt says otherwise, by our optimiser, in which a learned potential only chooses the next point. Each energy is then a single point with a search for lower electronic states, magnetic ones included. The values in HSE06-D3(BJ), rev-vdW-DF2, RPBE and ωB97M-V are such single points on r²SCAN+rVV10's structures, and not those methods' own minima or saddles. RPBE has no dispersion term, so can put a state that dispersion binds, as it does a large adsorbed molecule, far too high.", "search": "Paths were searched with the potential PET-MAD (PET-MAD-S 1.6, learned from r²SCAN without spin), with D3(BJ) added. From 6 choices of reacting atoms it relaxed 407 poses with the bonds half made, tried to climb from 65 of them to saddles, and drove the bonds from 30 other starts, and found 24 paths, repeats included. One of the lowest paths was then tried in DFT. A path, or another reaction altogether, may exist. Beside those counts, a second search from 40 new starts, with another learned potential, offered DFT no further path. The lowest product was sought from poses of the whole gas, and then by 347 relaxations in another learned potential, with the fragments set down at random sites or as in like cases' products. DFT relaxed 2 of the forms that those searches gave. The times that are listed leave out those searches' runs on the potentials.", "zero_point_terms": "They are harmonic, from the vibrations of 6 atoms at and around the reacting bonds, with all the others held.", "warnings": "The optimiser's points go through the program's interface for dynamics, which can warn of a trajectory's energy whenever the search jumps to an unrelated structure. A real change of electronic state at a given structure shows against its single point, and is then listed as a doubt."}, "known_errors": ["This sort of step hasn't been checked against measurements. Where 17 saddles from the same search were set against experiments, mostly for small molecules on silicon and metals, r²SCAN+rVV10's energy from the gas was off by 0.38 eV on average (70% of their mean size), and too low in 16.", "In a random 44 steps with a whole barrier, a harder search from another seed moved that by a mean 0.04 eV (3%), and lowered no highest saddle by over 0.05 eV, but in two it found only a barrier 0.3 or 0.5 eV (5 or 48%) higher. Of eight with a partial or stray path, it lowered one by 1.05 eV (75% of those barriers' mean). Of 11 with no barrier, it gave a saddle in one. ", "Energies are electronic ones, extrapolated to no smearing, with no zero-point, thermal or entropy terms and no spin–orbit coupling. They hold for this slab and coverage, and the slab's size wasn't varied for this case."], "doubts": ["The face's indices are those of the setting Pbnm. The slab is one sheet, which is too thin for a step that removes Mo.", "Some of these results are doubtful; see the notes after them."], "reacting_bonds": {"mechanism_searched": "One Cl–Cl bond parts. The halves were drawn towards open atoms of the surface, but are free to end anywhere, or to part further.", "where_the_product's_search_began": "with Cl drawn to O and Cl to O", "bonds_to_break": ["Cl73–Cl74"], "pairs_that_the_search_drew_together": ["O64–Cl73", "O65–Cl74"]}, "outcome": "No path for this step was found, so the barrier is unknown. The search ended thus: “The search hadn't ended after 540 DFT calculations.” The product is the lowest that a separate search with the potential found, relaxed by DFT. That was the first search's, and a lower one was then found. The lowest product found is Cl (on 1 Mo) + Cl (on 1 O).", "values": [{"quantity": "barrier", "definition": "No path was found.", "eV": null}, {"quantity": "adsorption energy", "definition": "The energy of the adsorbed complex less that of the reactants apart. It's negative where the gas binds, before it reacts. Only places near the reacting sites were searched.", "eV": {"r²SCAN+rVV10": -0.22, "HSE06-D3(BJ)": -0.22, "rev-vdW-DF2": -0.17, "RPBE": 0.16, "ωB97M-V": -0.2}, "agreement": "The slab's 4 methods with dispersion agree on the sign, and span 0.05 eV, or 23% of r²SCAN+rVV10's value. RPBE, without dispersion, has the opposite sign to r²SCAN+rVV10.", "zero_point_term_to_add_eV": {"r²SCAN+rVV10": 0.02}}, {"quantity": "reaction energy", "definition": "The energy of the surface after the step less that of the reactants apart. It's negative where the step releases energy.", "eV": {"r²SCAN+rVV10": 1.98, "HSE06-D3(BJ)": 2.34, "rev-vdW-DF2": 1.98, "RPBE": 2.95, "ωB97M-V": 2.57}, "agreement": "The slab's 4 methods with dispersion agree on the sign, and span 0.59 eV, or 30% of r²SCAN+rVV10's value. RPBE, without dispersion, has the same sign as r²SCAN+rVV10.", "zero_point_term_to_add_eV": {"r²SCAN+rVV10": 0.03}}, {"quantity": "reaction energy to the lowest product found", "definition": "The energy of the same bond's splitting, to the lowest product of a separate search over sites and conformers, which a learned potential proposed and DFT relaxed. No path to that product was calculated. This case's series take this value. In it Cl73 is bonded to Mo55; Cl74 is bonded to O64. The lowest product also has Mo58–O64 formed, which its energy includes.", "eV": {"r²SCAN+rVV10": 1.05, "HSE06-D3(BJ)": 1.41, "rev-vdW-DF2": 1.11, "RPBE": 2.15, "ωB97M-V": 1.52}, "agreement": "The slab's 4 methods with dispersion agree on the sign, and span 0.47 eV, or 45% of r²SCAN+rVV10's value. RPBE, without dispersion, has the same sign as r²SCAN+rVV10."}], "notes": ["HSE06-D3(BJ)'s values are less sure, since the program warned of the surface before the step, the adsorbed complex and the surface after the step (dispersion reference change).", "D3's coefficients for Mo switch near these structures, by a step of about 0.15 eV for each such atom, so HSE06-D3(BJ)'s values, and any that build on them, are less sure."], "states": {"about": "All of these are r²SCAN+rVV10's, unless a key names another method. An atom's number is its place in the cell, and a bonded neighbour is any atom within about 1.3 times the sum of the covalent radii, which at a saddle can be a mere contact. Energies count from the surface before the step, with any arriving gas far away. A slab's gap and edges are those of the whole thin slab at its k-points, surface states and underside included, so they aren't the material's own. Those points omit Γ, so they can overstate even the slab's gap, and serve only to compare states. Where a molecule has no bound empty level, its LUMO is a state of its box. The dipole is the whole cell's, and is positive where its positive end is on top.", "in_order": [{"state": "the surface before the step", "is": "a minimum", "bonded_neighbours_Å": {"O64": "Mo55 1.67", "O65": "Mo56 1.67"}, "bader_charges_e": {"O64": -0.7, "O65": -0.7}, "gap_eV": {"r²SCAN+rVV10": 2.61, "HSE06-D3(BJ)": 3.59}, "band_edges_from_the_vacuum_eV": {"r²SCAN+rVV10": {"highest_filled": -9.01, "lowest_empty": -6.4}, "HSE06-D3(BJ)": {"highest_filled": -9.74, "lowest_empty": -6.15}}, "dipole_e_Å": 0.0}, {"state": "the arriving gas", "is": "a molecule of Cl₂", "lengths_Å": {"Cl73–Cl74": 1.99}, "bonded_neighbours_Å": {"Cl73": "Cl74 1.99", "Cl74": "Cl73 1.99"}, "bader_charges_e": {"Cl73": 0.0, "Cl74": 0.0}, "homo_lumo_gap_eV": {"r²SCAN+rVV10": 3.47, "HSE06-D3(BJ)": 4.75}}, {"state": "the adsorbed complex", "is": "a minimum off the path, the lowest that was found with the gas whole, which may lie at another site", "energy_eV": -0.22, "lengths_Å": {"Cl73–Cl74": 1.99, "Cl73–O64": 2.98, "Cl73–O67": 3.14}, "bonded_neighbours_Å": {"O64": "Mo55 1.67", "O67": "Mo58 1.66", "Cl73": "Cl74 1.99", "Cl74": "Cl73 1.99"}, "bader_charges_e": {"O64": -0.72, "O67": -0.7, "Cl73": 0.01, "Cl74": 0.01, "sum over the atoms from the gas": 0.02}, "gap_eV": {"r²SCAN+rVV10": 1.34, "HSE06-D3(BJ)": 2.27}, "dipole_e_Å": 0.04}, {"state": "the surface after the step", "is": "a minimum", "energy_eV": 1.98, "lengths_Å": {"Cl73–Cl74": 4.33, "O64–Cl73": 2.75, "O65–Cl74": 1.65}, "bonded_neighbours_Å": {"O64": "Mo55 1.67", "O65": "Cl74 1.65, Mo56 1.87", "Cl73": "Mo55 2.61, Mo58 2.65", "Cl74": "O65 1.65"}, "bader_charges_e": {"O64": -0.68, "O65": -0.75, "Cl73": -0.5, "Cl74": 0.39, "sum over the atoms from the gas": -0.11}, "gap_eV": {"r²SCAN+rVV10": 1.79, "HSE06-D3(BJ)": 2.65}, "band_edges_from_the_vacuum_eV": {"r²SCAN+rVV10": {"highest_filled": -8.11, "lowest_empty": -6.32}, "HSE06-D3(BJ)": {"highest_filled": -8.74, "lowest_empty": -6.09}}, "dipole_e_Å": 0.21, "other_bonds_since_the_reactants": "Mo55–Cl73 and Mo58–Cl73 formed"}]}, "structures": {"about": "Positions in Å of the reacting groups and the atoms that hold them, with the vacuum along +z. The minima and saddles are r²SCAN+rVV10's. The slab is periodic in its plane, so two bonded atoms may be printed a cell apart.", "the surface before the step": "Mo55 0.92 0.29 10.57; Mo56 0.91 4.20 10.57; Mo58 4.59 0.29 10.57; O64 0.91 0.13 12.22; O65 0.91 4.03 12.22", "the surface after the step": "Mo55 0.94 0.27 10.69; Mo56 0.90 4.07 10.45; Mo58 4.58 0.31 10.67; O64 0.37 -0.17 12.19; O65 0.84 3.85 12.30; Cl73 2.74 1.23 12.32; Cl74 0.92 4.99 13.49"}, "notes_on_the_results": {"doubts": ["The program warned of the lowest product in HSE06-D3(BJ) (dispersion reference change)."]}, "run_times": ["search for the step's paths with the learned potential PET-MAD and D3(BJ), 2 runs (74 atoms): 1,210 to 5,283 s each on 16 vCPUs (AMD EPYC).", "starts for a second search with the learned potential PET-MAD and D3(BJ), 2 runs (74 atoms): 186 to 191 s each on 8 vCPUs (AMD EPYC, Intel Xeon).", "searches for saddles and their ends with a learned potential, and not DFT, 2 runs (74 atoms): 38 to 93 s each on one shared H100.", "single points on a second search's paths with the learned potential PET-MAD and D3(BJ) (74 atoms): 61 s on 4 vCPUs (AMD EPYC).", "r²SCAN+rVV10 relaxation, with the learned potential PET-MAD choosing the steps, 11 runs (72 to 74 atoms): 67 to 882 s each on 16 vCPUs (AMD EPYC, Intel Xeon, Intel Xeon 6975P-C).", "r²SCAN+rVV10 single point, with a search for lower electronic states, 11 runs (72 to 74 atoms): 129 to 358 s each on 16 vCPUs (AMD EPYC, AMD EPYC 9755, Intel Xeon).", "r²SCAN+rVV10 relaxation of a molecule in the DFT code, with the learned potential PET-MAD choosing the steps (2 atoms): 11 s on 8 vCPUs (AMD EPYC).", "r²SCAN+rVV10 single point of a molecule in the DFT code, with a search for lower electronic states (2 atoms): 11 s on 8 vCPUs (AMD EPYC).", "r²SCAN+rVV10 search for saddles and their ends in the DFT code, with the learned potential PET-MAD choosing the steps, 2 runs (74 atoms): 11,207 to 14,784 s each on 16 vCPUs (AMD EPYC, Intel Xeon).", "search for the lowest product with the learned potential PET-MAD and D3(BJ) (74 atoms): 287 s on 16 vCPUs (AMD EPYC).", "rev-vdW-DF2 single point, with a search for lower electronic states, 5 runs (72 to 74 atoms): 65 to 131 s each on 16 vCPUs (AMD EPYC, AMD EPYC 9755, Intel Xeon).", "RPBE single point, with a search for lower electronic states, 5 runs (72 to 74 atoms): 49 to 144 s each on 16 vCPUs (AMD EPYC, AMD EPYC 9755, Intel Xeon).", "HSE06-D3(BJ) single point, with a search for lower electronic states, 2 runs (74 atoms): 24 to 25 s each on one H100.", "ωB97M-V single point, with a search for lower electronic states, 2 runs (74 atoms): 58 to 69 s each on one H100.", "rev-vdW-DF2 single point of a molecule in the DFT code, with a search for lower electronic states (2 atoms): 10 s on 8 vCPUs (AMD EPYC).", "RPBE single point of a molecule in the DFT code, with a search for lower electronic states (2 atoms): 5 s on 8 vCPUs (AMD EPYC).", "HSE06-D3(BJ) single point of a molecule in the DFT code, with a search for lower electronic states (2 atoms): 11 s on 8 vCPUs (AMD EPYC).", "ωB97M-V single point of a molecule in the DFT code, with a search for lower electronic states (2 atoms): 27 s on 8 vCPUs (AMD EPYC).", "HSE06-D3(BJ) single point, with a search for lower electronic states, 3 runs (72 to 74 atoms): 729 to 1,667 s each on 16 vCPUs (Intel Xeon).", "ωB97M-V single point, with a search for lower electronic states, 3 runs (72 to 74 atoms): 2,655 to 4,397 s each on 16 vCPUs (AMD EPYC, Intel Xeon).", "r²SCAN+rVV10 force constants by finite differences in the DFT code, 4 runs (72 to 74 atoms): 348 to 1,255 s each on 16 vCPUs (AMD EPYC, Intel Xeon).", "r²SCAN+rVV10 force constants by finite differences in the DFT code (2 atoms): 37 s on 8 vCPUs (AMD EPYC)."]}